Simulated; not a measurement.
{"formula": "GaAlSb2", "space_group": "P-4m2", "property": "Seebeck coefficient against doping and temperature", "of": {"carriers": "holes"}, "method": {"name": "Boltzmann equation at a constant relaxation time, on r²SCAN's bands with spin–orbit coupling and without rVV10", "program": "The DFT code and BoltzTraP2 26.3.1", "known_error": "In our tests on 18 doped crystals with gaps under 1 eV in r²SCAN, it missed 76 measured coefficients by 24 μV/K in the median, and nine in ten by under 100."}, "notes": ["BoltzTraP2 interpolated the bands from 288 k-points that symmetry leaves distinct, and misses further points near the edges by about 1 meV.", "The undoped values hang on the gap, and the coefficient above all on the assumption that electrons and holes have the same relaxation time. At 300 and 600 K they hold only for a perfect crystal, since a real one's defects can outnumber so few carriers. At 300 K the coefficient can be tens of μV/K off, since the sums count no state over 18 kT from the Fermi level.", "Each mass is that of one parabolic band with as many holes and the same conductivity or Seebeck coefficient. Those are of the holes alone, and count the undoped crystal's own among them.", "The values without an axis are for grains of all orientations side by side.", "While one sign of carrier conducts, the coefficient depends on how the relaxation time changes with energy, and not on its length. The second set of values has scattering in proportion to the density of states, which in doped crystals missed measurements by more, nearly always falling short, and sometimes had the wrong sign.", "Doping only moves the Fermi level in the static crystal's bands, which is crude at 10²¹ per cm³. Phonon drag and polarons are left out, and whether the crystal can be so doped or so heated isn't calculated.", "The remaining notes are on the crystal's structure and ground state.", "Without spin–orbit coupling, a narrow gap in r²SCAN+rVV10 of a compound of Sb, Te, Hg or Tl can be too wide as well as too narrow.", "With spin–orbit coupling a gap in r²SCAN+rVV10 is usually too narrow, so it needn't be nearer the real one than the gap without."], "caution": "Some of these results are doubtful; see the notes after them.", "values": {"net_doping_per_cm3": [1e+18, 1e+19, 1e+20, 1e+21], "seebeck_coefficient_microvolt_per_K": {"300 K": [410, 220, 77, 28], "600 K": [493, 314, 144, 56], "900 K": [66, 359, 198, 82]}, "seebeck_coefficient_with_scattering_by_density_of_states_microvolt_per_K": {"300 K": [344, 164, 40, 10], "600 K": [397, 248, 85, 20], "900 K": [-175, 255, 126, 31]}, "seebeck_coefficient_by_axis_microvolt_per_K": {"a": {"300 K": [410, 220, 77, 28], "600 K": [493, 315, 144, 55], "900 K": [59, 359, 198, 81]}, "c": {"300 K": [410, 219, 77, 29], "600 K": [493, 314, 144, 57], "900 K": [82, 360, 198, 84]}}, "conductivity_over_relaxation_time_1e18_per_ohm_m_s": {"300 K": [0.083, 0.82, 7.5, 57], "600 K": [0.078, 0.76, 7.1, 56], "900 K": [0.2, 0.73, 6.7, 55]}, "conductivity_over_relaxation_time_by_axis_1e18_per_ohm_m_s": {"a": {"300 K": [0.083, 0.82, 7.5, 57], "600 K": [0.078, 0.76, 7.1, 56], "900 K": [0.2, 0.73, 6.8, 55]}, "c": {"300 K": [0.083, 0.82, 7.4, 56], "600 K": [0.078, 0.76, 7.1, 56], "900 K": [0.19, 0.72, 6.7, 56]}}, "undoped_seebeck_coefficient_microvolt_per_K": {"300 K": -414, "600 K": -221, "900 K": -159}, "undoped_seebeck_coefficient_with_scattering_by_density_of_states_microvolt_per_K": {"300 K": -774, "600 K": -418, "900 K": -284}, "undoped_seebeck_coefficient_by_axis_microvolt_per_K": {"a": {"300 K": -407, "600 K": -224, "900 K": -167}, "c": {"300 K": -427, "600 K": -214, "900 K": -142}}, "undoped_conductivity_over_relaxation_time_1e18_per_ohm_m_s": {"300 K": 2.8e-05, "600 K": 0.018, "900 K": 0.21}, "undoped_conductivity_over_relaxation_time_by_axis_1e18_per_ohm_m_s": {"a": {"300 K": 2.8e-05, "600 K": 0.018, "900 K": 0.21}, "c": {"300 K": 2.8e-05, "600 K": 0.018, "900 K": 0.2}}, "undoped_carriers_of_each_sign_per_cm3": {"300 K": 100000000000000.0, "600 K": 7.1e+16, "900 K": 9.2e+17}, "fermi_level_below_the_valence_band_top_eV": {"300 K": [-0.05, 0.02, 0.14, 0.48], "600 K": [-0.17, -0.04, 0.12, 0.47], "900 K": [-0.28, -0.13, 0.08, 0.46]}, "conductivity_mass_in_electron_masses": {"300 K": [0.34, 0.34, 0.38, 0.5], "600 K": [0.37, 0.37, 0.4, 0.5], "900 K": [0.4, 0.4, 0.42, 0.51]}, "seebeck_mass_in_electron_masses": {"300 K": [0.52, 0.53, 0.58, 0.94], "600 K": [0.57, 0.57, 0.62, 0.95], "900 K": [0.63, 0.63, 0.68, 0.96]}, "highest_power_factor_over_relaxation_time_1e10_W_per_m_K2_s": {"300 K": 4.8, "600 K": 18, "900 K": 38}, "doping_at_that_power_factor_per_cm3": {"300 K": 4e+19, "600 K": 1e+21, "900 K": 1e+21}, "seebeck_coefficient_at_that_power_factor_microvolt_per_K": {"300 K": 126, "600 K": 56, "900 K": 82}, "with_a_coefficient_of_at_least_100_microvolt_per_K": {"highest_power_factor_over_relaxation_time_1e10_W_per_m_K2_s": {"600 K": 16, "900 K": 36}, "doping_at_that_power_factor_per_cm3": {"600 K": 2e+20, "900 K": 6e+20}, "seebeck_coefficient_at_that_power_factor_microvolt_per_K": {"600 K": 101, "900 K": 100}}, "gap_of_these_bands_eV": 0.56}, "structure": {"cell": {"a": 4.338, "c": 6.129}, "sites": [["Ga", "1a", 0, 0, 0], ["Al", "1c", 0.5, 0.5, 0.5], ["Sb", "2g", 0, 0.5, 0.2487]], "relaxed_in": "r²SCAN+rVV10", "starting_structure": "an ordered model of a disordered alloy, made by putting other elements into a structure from the Materials Project or the Crystallography Open Database and relaxing it with the learned potential PET-OMat"}, "ground_state": {"method": "r²SCAN+rVV10", "program": "dft", "energy_above_hull_meV_per_atom": 4, "magnetic_order": "none"}, "notes_on_the_results": {"notes": ["The undoped crystal's own electrons and holes change the coefficient by 10 μV/K or more up to 10¹⁸ per cm³ at 600 K and up to 10¹⁹ at 900 K, and the second set's often at heavier doping and lower temperature too. Those values hang on the gap, and on giving electrons and holes the same relaxation time. r²SCAN usually makes a gap too narrow. HSE06 gives these bands a gap of 0.86 eV.", "The bands have a gap of 0.56 eV, against a gap of 0.77 eV without spin–orbit coupling.", "Within 0.3 eV of their top, the valence bands have maxima at Γ (one valley, shared by 2 bands).", "The highest power factor is sought among the dopings of 10¹⁷ to 10²¹ per cm³ that give the coefficient the carriers' own sign, and leave the Fermi level within 0.5 eV of the gap. At 600 and 900 K it is still rising at one of those limits. At 600 and 900 K its coefficient is under 100 μV/K in size, so the carriers' own conduction of heat would leave a poor thermoelectric."]}, "run_times": {"this_property": ["r²SCAN single point, 2 runs (4 atoms): 5 s (72 k-points) and 13 s (360 k-points) on 4 vCPUs.", "r²SCAN single point with band energies, 4 runs (4 atoms, 245 k-points): from 7 s (bands at 7 k-points) to 17 s (bands at 100 k-points) on 4 vCPUs, summing to 45 s.", "r²SCAN+SOC single point with band energies, 2 runs (4 atoms, 150 k-points): 16 s (bands at 46 k-points) and 18 s (bands at 48 k-points) on 4 vCPUs (Intel Xeon).", "r²SCAN+SOC single point with band energies, 2 runs (4 atoms, 150 k-points): 7 s (bands at 102 k-points) and 12 s (bands at 124 k-points) on 16 vCPUs (AMD EPYC).", "BoltzTraP2, band interpolation and Boltzmann transport (4 atoms, 14 bands, 288 irreducible k-points): 21 s on 4 vCPUs (AMD EPYC).", "BoltzTraP2, band interpolation and search for valleys (4 atoms, 14 bands, 288 irreducible k-points): 15 s on 4 vCPUs (AMD EPYC).", "Together these used 14 vCPU-minutes."]}}